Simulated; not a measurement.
{"property": "binding of a point defect to a dislocation", "host": "C", "host_structure": "diamond-cubic", "dislocation": "Lomer edge dislocation", "burgers_vector": "1/2⟨110⟩, 2.52 Å long", "line": "⟨110⟩", "glide_plane": "{001}", "form": "5/7 ring (rings as seen along the line)", "defect": "As in place of C", "series": ["Substitutes for C, and its vacancy, at the Lomer edge dislocation in diamond, by defect", "As in place of C at the dislocations of diamond, by dislocation", "Substitutional As at the Lomer edge dislocation in diamond-cubic elements, by host"], "definition": "The defect's energy in the perfect crystal less that at its best place found at the core, each over the same cell without it, so that a positive value means attraction. The defect is defined by the atoms added and removed, and may take any shape. The main value has the Fermi level at the middle of each method's own gap, and on each side the charge that HSE06 makes stable there, among those found. The cores' own bands keep their filling.", "cell": "A periodic cell of 560 atoms, 10.1 Å long along the line, has two straight dislocations of opposite sign. Each lies 12 Å from the nearest other, and the cell was strained to cancel its mean stress, except along the line. One dislocation takes the defect.", "method": "Plane-wave PAW DFT in our DFT code, at 0 K, with no vibrations or spin–orbit coupling. Every run has a cutoff of 330 eV (the middle of its fade, and below the program's default for many elements) and Gaussian smearing of 0.01 eV. r²SCAN relaxed the structures, at its own lattice. The values in HSE06 and a dielectric-dependent r²SCAN hybrid (17.3% exact exchange, which is 1/ε∞ in r²SCAN) are single points on those. Each supercell's energy follows our DFT code's search for lower electronic states, magnetic ones included. The reference is a perfect supercell of 576 atoms with the same length along the line. Forces are under 0.02 eV/Å, at the k-point (¼, ¼, ¼). Charged cells have Kumagai and Oba's correction, with r²SCAN's static permittivity (a mean of 5.8), and the two cells are aligned by the potential at the atoms farthest from the cores. A charge counts only where our own test finds its carriers bound to the defect, and not spread through the cell or along a core. A carrier that only a hybrid's own relaxation would trap is missed.", "search": "At the core the learned potential PET-MAD made 57 relaxations, from unlike sites and from random leaps. At each charge of the main search another learned potential relaxed 36 starts. DFT relaxed 6 structures: the lowest of those and some sites picked for their strain or bonding, and at other charges its own lowest. The perfect crystal was searched likewise, with 3 in DFT.", "known_errors": "This kind of calculation missed its small check against measurements. In Si, r²SCAN binds neutral O 44% and neutral B 90% more strongly than measured, and neutral Au 53% more weakly, though measurements average over sites. A weaker check of sites, mostly against images of nitride alloys, passed with 9 of 10: in eight cases in GaN, AlN and diamond (four from one experiment) r²SCAN puts the solute on the observed side of the core, as its size alone would, and in GaN it picks the dislocation that gathers more Al, but not the one that gathers more Mg. Binding energies in other hosts, and the charge levels, are unchecked. In 15 repeats, a cell with 1.8 times the atoms changed r²SCAN's binding by 0.025 eV (3%) on average, and by up to 0.08 eV (20%) for a charged dopant in GaAs. In 5, a longer line changed it by 0.016 eV (1%) on average. In 29 random cases, two searches from different seeds, one twice as wide and neither with exchanges of atoms, gave main values within 0.05 eV in 25. For a vacancy and an interstitial in SiC they differed by 0.6 and 0.7 eV (19 and 66%). In 6 cases the energy at some charge differed by over 0.1 eV, so the other charges and the levels are less sure. On 67 bindings in 14 semiconductors, r²SCAN in VASP differed by 0.024 eV (2%) on average, and at most by 0.18 eV (43%), for Cu in InP. That leaves out five in which VASP ended in another spin state, and those in which it gave no value. In 58 tests of r²SCAN, PBEsol and RPBE on small cells, these settings gave forces within 0.5% of those at 600 eV with the default cores.", "doubts": ["Some of these results are doubtful; see the notes after them."], "charge": {"at_the_core": 1, "in_the_perfect_crystal": 1}, "binding_energy_eV": {"r²SCAN": 4.98, "HSE06": 4.99, "dielectric-dependent r²SCAN hybrid": 5.03}, "agreement": "All find attraction. They span 0.05 eV, or 1% of their mean size.", "by_charge": {"+1": {"r²SCAN at the core": "4 C at 1.84–1.95 Å, 0.0 μB", "r²SCAN in the perfect crystal": "4 C at 1.76 Å, 0.0 μB", "binding_eV": {"r²SCAN": 4.98, "HSE06": 4.99}}, "0": {"r²SCAN at the core": "4 C at 1.88–1.99 Å, 1.0 μB", "r²SCAN in the perfect crystal": "4 C at 1.76–1.77 Å, 1.0 μB", "binding_eV": {"r²SCAN": 7.0, "HSE06": 7.25}}, "−1": {"r²SCAN at the core": "4 C at 1.87–1.99 Å, 0.0 μB", "r²SCAN in the perfect crystal": "leaves electrons in a band"}, "−2": {"r²SCAN at the core": "leaves electrons in a band", "r²SCAN in the perfect crystal": "not calculated"}}, "charge_levels": {"about": "Transitions between the charges that count, in eV above the perfect crystal's valence edge, so with no shallow, hydrogen-like ones. HSE06 has only the charges that r²SCAN makes stable in or near its gap, at the core or in the crystal. The core's are given only within the window in which the clean core stays neutral, as judged by the clean array's bands and by opening a bond to trap two carriers.", "r²SCAN": {"crystal's_gap": 4.38, "in_the_perfect_crystal": {"+1/0": 4.22}, "window": [0.05, 3.5], "at_the_core": {"+1/0": 2.2, "0/−1": 3.15}, "binding_eV_with_the_Fermi_level_at_the_window's_ends": [4.98, 6.63]}, "HSE06": {"crystal's_gap": 5.29, "in_the_perfect_crystal": {"+1/0": 5.06}, "window": [0.03, 4.49], "at_the_core": {"+1/0": 2.8, "0/−1": 3.81}, "binding_eV_with_the_Fermi_level_at_the_window's_ends": [4.99, 7.36]}}, "by_place": {"about": "r²SCAN's binding at each unlike place that it relaxed, with the charge +1 there and in the perfect crystal. ", "columns": ["x from the core's middle (Å)", "y", "the clean site's volume (% over the crystal's)", "nearest atoms", "binding (eV)"], "rows": [[0.0, -1.4, 29.4, "4 C at 1.84–1.95 Å", 4.98], [6.4, -4.4, 0.6, "4 C at 1.76–1.78 Å", 0.17, "between the dislocations"], [0.0, 3.2, -14.0, "4 C at 1.70–1.71 Å", -4.24]]}, "structures_in_r²SCAN": {"about": "Of the main states. Atoms are given in Å from the guest, with z along the line, and at the core y normal to {001}. The crystal's nearest neighbours are 1.54 Å apart. A Löwdin charge depends on its basis, and suits only a comparison of the two places.", "clean_core": {"period_ang": 2.52, "in_5.03_ang_of_line": {"rings_of_3_4_5_or_7_atoms": {"5": 4, "7": 4}, "atoms_without_their_four_usual_neighbours": {}}, "shortest_and_longest_bonds_ang": {"C–C": [1.44, 1.79]}, "least_and_greatest_bond_angle_deg": [98, 129]}, "at_the_core": {"ang_from_the_core's_middle": 1.4, "side": "away from the extra half-plane (stretched)", "clean_site's_Voronoi_volume_percent_over_the_crystal's": 29.4, "clean_site's_neighbours": {"C": 4}, "electron's_potential_energy_at_the_clean_site_over_the_far_atoms'_eV": -0.71, "nearest_atoms": "4 C at 1.84–1.95 Å", "ang_off_its_site": 0.15, "host_atoms_that_moved_over_0.3_bonds": 0, "Lowdin_charge_e": 1.11, "moment_added_to_the_cell_muB": 0.0, "charge_correction_eV": 0.19, "atoms": ["As 0.00 0.00 0.00", "C 0.00 -1.19 1.40", "C 0.00 -1.19 -1.40", "C 1.76 0.84 0.00", "C -1.76 0.84 0.00", "C 0.00 -0.18 2.57", "C 0.00 -0.18 -2.57", "C 1.81 1.66 1.28", "C 1.81 1.66 -1.28", "C -1.81 1.66 1.28", "C -1.81 1.66 -1.28"]}, "in_the_perfect_crystal": {"nearest_atoms": "4 C at 1.76 Å", "ang_off_its_site": 0.0, "host_atoms_that_moved_over_0.3_bonds": 0, "Lowdin_charge_e": 1.35, "moment_added_to_the_cell_muB": 0.0, "charge_correction_eV": 0.2, "atoms": ["As 0.00 0.00 0.00", "C 0.83 -0.59 1.44", "C 0.83 -0.59 -1.44", "C -1.66 -0.59 0.00", "C 0.00 1.76 0.00", "C 0.01 -0.01 2.57", "C 0.01 -0.01 -2.57", "C -2.24 -0.01 1.28", "C -2.24 -0.01 -1.28", "C -0.74 2.11 1.28", "C -0.74 2.11 -1.28", "C 1.48 2.11 0.00", "C 2.23 -0.01 1.30", "C 2.23 -0.01 -1.30", "C -1.50 -2.10 0.00", "C 0.75 -2.10 1.30", "C 0.75 -2.10 -1.30"]}}, "notes_on_the_results": {"doubts": ["So whatever happens over about 5 Å from a core may owe more to the cell than to a lone dislocation."]}, "run_times": ["r²SCAN relaxation of the host alone in the dipole's cell, with a search for lower electronic states, in our DFT code (560 atoms): 339 s on 8 vCPUs (AMD EPYC).", "a search of a defect's sites and shapes, with the learned potential PET-MAD, 2 runs (560 to 576 atoms): 233 to 308 s each on 16 vCPUs (Intel Xeon).", "r²SCAN relaxation of the defect in the dipole's cell, with a search for lower electronic states, in our DFT code, 6 runs (560 atoms): 330 to 3,136 s each on 8 vCPUs (AMD EPYC).", "relaxations with a learned potential, and not DFT, 7 runs (560 to 576 atoms): 7 to 17 s each on one shared H100.", "HSE06 single point of the defect in the dipole's cell, with a search for lower electronic states, in our DFT code, 3 runs (560 atoms): 24 to 25 s each on one H200.", "HSE06 single point of the host alone in the dipole's cell, with a search for lower electronic states, in our DFT code (560 atoms): 21 s on one H200.", "r²SCAN relaxation of carriers that the clean core traps, in the dipole's cell, with a search for lower electronic states, in our DFT code, 2 runs (560 atoms): 445 to 2,390 s each on 8 vCPUs (AMD EPYC).", "dielectric-dependent r²SCAN hybrid single point of the defect in the dipole's cell, with a search for lower electronic states, in our DFT code (560 atoms): 28 s on one H100.", "dielectric-dependent r²SCAN hybrid single point of the host alone in the dipole's cell, with a search for lower electronic states, in our DFT code (560 atoms): 33 s on one H200.", "r²SCAN relaxation of the host alone in the perfect supercell, with a search for lower electronic states, in our DFT code (576 atoms): 261 s on 8 vCPUs (AMD EPYC).", "r²SCAN relaxation of the defect in the perfect supercell, with a search for lower electronic states, in our DFT code, 3 runs (576 atoms): 305 to 657 s each on 8 vCPUs (AMD EPYC).", "HSE06 single point of the defect in the perfect supercell, with a search for lower electronic states, in our DFT code, 2 runs (576 atoms): 25 to 32 s each on one H200.", "HSE06 single point of the host alone in the perfect supercell, with a search for lower electronic states, in our DFT code (576 atoms): 25 s on one H200.", "dielectric-dependent r²SCAN hybrid single point of the defect in the perfect supercell, with a search for lower electronic states, in our DFT code (576 atoms): 36 s on one H200.", "dielectric-dependent r²SCAN hybrid single point of the host alone in the perfect supercell, with a search for lower electronic states, in our DFT code (576 atoms): 42 s on one H200."]}